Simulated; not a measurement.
{"formula": "TiNi9In2", "space_group": "P4/mmm", "property": "relaxed structure and formation energy", "method": {"name": "r²SCAN", "program": "dft", "known_error": "On magnetic metals in our tests, it missed measured formation enthalpies by 0.08 eV per atom and volumes by 2% on average. Its competing phases and elements may have used any of our builds. Put on one zero, their energies agreed within 0.13 meV per atom in nine of ten, but about one magnetic run in fifty ended in another state."}, "notes": ["A learned potential took the relaxation's first steps, and DFT finished it. No distortion of lower symmetry was looked for, except any that an order of spins or orbitals brings, so the crystal may be unstable against one.", "The hull is built from a list of measured and predicted phases of these elements, in the same method. Most of those were relaxed by a learned potential and then loosely by DFT, which in a few left the potential's cell as it was.", "In our tests the cohesive energies of 22 transition metals missed by 0.4 eV per atom on average, and a compound carries its elements' errors in proportion.", "The states at the Fermi level are averaged over about 0.1 eV.", "A label such as Ni1 counts that element's sites, in the structure's order.", "The formation energy is relative to ω-Ti (lower in r²SCAN than its usual form), ferromagnetic fcc Ni and tetragonal In.", "Our list of phases has no other structure of this formula, so none was compared."], "caution": "Some of these results are doubtful; see the notes after them.", "values": {"formation_energy_eV_per_atom": -0.187, "energy_above_hull_meV_per_atom": 42, "cohesive_energy_eV_per_atom": 4.47, "band_gap_eV": 0.0, "states_at_fermi_level_per_eV_per_atom": 0.79, "unenhanced_sommerfeld_coefficient_mJ_per_K2_per_mol_of_atoms": 1.87, "density_g_per_cm3": 9.14, "volume_Å3_per_atom": 12.2, "magnetic_order": "ferromagnetic", "kind_of_order_is_decided_in_this_method": true, "net_moment_μB_per_formula_unit": 1.66, "dimensions_of_bonding": 3, "is_polar": false, "nearest_neighbours_Å": {"Ni–Ni": 2.51, "Ti–Ni": 2.51, "Ni–In": 2.59}, "neighbours": {"Ti": "12 Ni (8 at 2.51 and 4 at 2.59 Å) [cuboctahedron]", "Ni1": "8 Ni at 2.51 Å and 4 Ti at 2.59 Å [cuboctahedron]", "Ni2": "8 Ni (4 at 2.59 and 4 at 2.61 Å) and 4 In at 2.61 Å [cuboctahedron]", "Ni3": "4 In at 2.59 Å and 8 Ni (4 at 2.61 and 4 at 2.63 Å) [cuboctahedron]", "Ni4": "2 Ti at 2.51 Å, 8 Ni (2 at 2.51, 4 at 2.59 and 2 at 2.63 Å) and 2 In at 2.63 Å [cuboctahedron]", "In": "12 Ni (4 at 2.59, 4 at 2.61 and 4 at 2.63 Å) [cuboctahedron]"}, "shortest_distances_of_other_pairs_Å": {"Ti–In": 3.6, "Ti–Ti": 3.66, "In–In": 3.66}, "lowest_mixture_of_other_formulas": [{"formula": "NiIn", "space_group": "P6/mmm", "share_of_atoms": 0.333, "formation_energy_eV_per_atom": -0.222, "structure_is_from": "the Materials Project"}, {"formula": "TiNi3", "space_group": "P6_3/mmc", "share_of_atoms": 0.333, "formation_energy_eV_per_atom": -0.465, "structure_is_from": "the Materials Project"}, {"formula": "Ni", "share_of_atoms": 0.333}], "energy_above_that_mixture_meV_per_atom": 42}, "structure": {"cell": {"a": 3.66, "c": 10.929}, "sites": [["Ti", "1a", 0, 0, 0], ["Ni", "1c", 0.5, 0.5, 0], ["Ni", "2e", 0, 0.5, 0.5], ["Ni", "2h", 0.5, 0.5, 0.3298], ["Ni", "4i", 0, 0.5, 0.1567], ["In", "2g", 0, 0, 0.3296]], "relaxed_in": "r²SCAN", "before_relaxation": {"source": "a calculated one from the Alexandria database", "space_group": "P4/mmm", "cell": {"a": 3.697, "c": 11.096}, "sites": [["Ti", "1a", 0, 0, 0], ["Ni", "1c", 0.5, 0.5, 0], ["Ni", "2e", 0, 0.5, 0.5], ["Ni", "2h", 0.5, 0.5, 0.3285], ["Ni", "4i", 0, 0.5, 0.156], ["In", "2g", 0, 0, 0.3294]]}}, "notes_on_the_results": {"notes": ["The relaxed crystal is itself among the listed phases, one from Alexandria.", "DFT often gives a metal weak moments that the real one lacks, so this one's may not be real."]}, "run_times": {"relaxation_and_ground_state": ["The learned potential PET-OMat, first guess at the structure, which DFT may not use (12 atoms): 16 s on 4 vCPUs (AMD EPYC).", "r²SCAN single point, 11 runs (12 atoms): from 11 s (64 k-points, spin-polarised) to 33 s (256 k-points, spin-polarised, light settings) on 4 vCPUs (AMD EPYC), summing to 3.7 min.", "r²SCAN single point, 2 runs (12 atoms, 588 k-points, spin-polarised): 14 to 19 s each on 16 vCPUs (AMD EPYC).", "r²SCAN relaxation, 2 runs (12 atoms, spin-polarised): 16 s (256 k-points, 5 steps) and 41 s (588 k-points, 4 steps) on 16 vCPUs (AMD EPYC).", "r²SCAN single point, 8 runs (24 atoms, 128 k-points, spin-polarised, light settings): 2.7 to 4.0 min each on 16 vCPUs (AMD EPYC), summing to 28 min.", "r²SCAN single point with band energies (12 atoms, 588 k-points, bands at 156 k-points, spin-polarised): 24 s on 16 vCPUs (AMD EPYC).", "Together these used 8.2 vCPU-hours."]}}